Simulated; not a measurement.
{"material": "amorphous Sb₃₇Ge₂₇Te₃₆", "family": "selector and phase-change alloys", "design": {"base": "Ge", "second": "Sb", "second_percent": 37, "third": "Te", "third_percent": 36, "fourth": null, "fourth_percent": 0}, "nominal_atomic_percent": {"Ge": 27.0, "Sb": 37.0, "Te": 36.0}, "method": "One cell of this glass, which learned potentials quenched from the melt and DFT then relaxed. One cell's values scatter about the glass's. The melts were cooled under a load, which was chosen to bring six trial glasses near their measured densities. So fast a quench leaves more disorder than a real glass has, and the composition may really crystallise or unmix. VASP then calculated the cells in r²SCAN+rVV10 at one k-point, without spin. A cell counts as relaxed if no force is over 0.15 eV/Å. A learned potential proposes how the ions follow a strain or a field, and directions in which it slides are pinned. That can leave one cell's modulus a fifth too high. The moduli are Voigt's averages, an upper bound. Neighbours are counted within 0.4 Å of the sum of their covalent radii but not across four-membered rings, and their means are over the atoms. The mean bond length averages each kind of bond's median. The formation energy is from the elements' crystals and molecules, whose runs had their own cutoff and k-meshes, with no correction. The electrons' responses are plain r²SCAN's. The spectrum is of independent electrons on a finer mesh, with the empty bands raised by HSE06's shift. Tauc's line is fitted where α is 100,000 to 400,000 per cm. The index is at 1550 nm, from that spectrum alone. The index leaves out the defects' absorption, below the Tauc gap or under 0.25 eV in r²SCAN. A nearly gapless cell's index can be a fifth from the others'.", "check_against_measurements": {"summary": "Against measurements on chalcogenide films and glasses, this method's mean error, and its root-mean-square error in a change, were: density 3% low and 4% (32 cases, and 1 with no value); Young's modulus 14% low and 20% (32 cases); index 7% high and 11% (18 cases); dielectric constant κ 4% high and 24% (8 cases, and 2 with no value); Tauc gap 22% low and 29% (27 cases). Over amorphous materials of all sorts, they were 1% high and 2% for 50 bond lengths, and 1% high and 13% for 53 coordination numbers. Between like materials the Tauc gap did no better than predicting no change. There were too few cases to judge dielectric constant κ. No formation energy or thermal conductivity was compared.", "properties": {"density": {"bar": "met", "least_change_taken_as_resolved": "10%"}, "Young's modulus": {"bar": "missed, with an error in a change of 20%, against a bar of 13% and 44% for predicting no change", "least_change_taken_as_resolved": "22%"}, "refractive index": {"bar": "missed, with an error in a change of 11%, against a bar of 3.5% and 22% for predicting no change", "least_change_taken_as_resolved": "13%"}, "mean bond length": {"bar": "missed, with an error in a change of 2.7% among films, against a bar of 2% and 22% for predicting no change", "least_change_taken_as_resolved": "4%"}, "mean coordination number": {"bar": "missed, with an error in a change of 13% (15% among films), against a bar of 10% and 69% for predicting no change", "least_change_taken_as_resolved": "17%"}}, "failed": {"Tauc gap, between like materials": "an error in a change of 29%, against a bar of 9% and 24% for predicting no change"}}, "atoms_in_the_cell": {"Ge": 26, "Sb": 36, "Te": 35}, "density_g_per_cm3": 5.71, "youngs_modulus_gpa": 32.161, "mean_coordination": 2.969, "mean_bond_length_angstrom": 2.731, "formation_energy_ev_per_atom": 0.061, "static_dielectric_constant": 34.389, "refractive_index": 5.102, "tauc_gap_ev": 0.438, "bulk_modulus_gpa": 20.761, "shear_modulus_gpa": 12.949, "electronic_dielectric_constant": 21.227, "hse06_gap_between_levels_at_gamma_ev": 0.686, "failures": [], "structure_from_the_learned_potential": {"cubic_cell_side_angstrom": 14.567, "positions_angstrom": {"Ge": [[13.661, 2.319, 7.677], [5.184, 1.706, 7.406], [0.819, 7.063, 1.137], [1.225, 13.083, 3.841], [8.62, 11.551, 10.569], [12.949, 4.23, 11.135], [2.832, 2.256, 7.93], [6.741, 11.967, 6.251], [2.879, 2.254, 4.181], [2.496, 3.446, 10.159], [2.228, 4.837, 12.37], [11.467, 1.646, 8.602], [12.437, 13.652, 5.424], [3.193, 14.229, 11.345], [10.39, 11.875, 1.659], [1.784, 8.14, 4.621], [7.856, 10.918, 8.244], [14.464, 4.604, 13.104], [0.968, 9.065, 2.531], [7.332, 13.577, 2.222], [6.677, 1.199, 10.816], [13.778, 6.832, 13.896], [9.937, 6.087, 12.617], [7.726, 14.279, 12.512], [0.975, 0.788, 4.634], [11.493, 6.152, 14.487]], "Sb": [[7.657, 6.476, 4.26], [5.264, 5.882, 11.787], [0.823, 10.682, 12.957], [1.799, 7.152, 11.012], [7.795, 6.477, 7.14], [6.176, 4.121, 8.016], [5.582, 2.321, 0.98], [4.839, 8.233, 1.917], [10.194, 5.144, 4.074], [14.181, 12.573, 9.535], [3.256, 6.467, 0.214], [13.887, 8.454, 11.821], [13.227, 10.242, 3.208], [8.438, 0.728, 0.441], [10.493, 5.157, 6.962], [8.076, 3.36, 10.059], [8.358, 8.183, 12.912], [3.843, 8.293, 12.653], [6.382, 3.255, 3.613], [11.936, 9.92, 0.625], [5.188, 0.95, 4.862], [9.017, 9.002, 4.684], [8.622, 3.852, 13.07], [0.978, 0.43, 7.302], [14.512, 6.791, 6.03], [14.32, 0.165, 13.302], [6.7, 14.429, 8.538], [13.06, 1.17, 3.735], [4.605, 12.565, 7.775], [8.0, 13.938, 4.897], [2.99, 10.409, 1.477], [3.633, 11.917, 3.846], [5.506, 10.103, 9.203], [14.069, 3.089, 0.732], [6.271, 9.848, 4.748], [9.269, 2.615, 7.385]], "Te": [[2.594, 10.233, 6.001], [7.258, 7.359, 10.418], [12.764, 10.313, 8.453], [0.136, 5.103, 2.704], [10.456, 12.179, 4.391], [10.26, 9.708, 11.464], [10.145, 7.875, 1.384], [2.679, 4.104, 6.035], [0.824, 0.951, 10.793], [9.898, 13.753, 11.122], [0.308, 8.526, 8.277], [5.223, 8.349, 6.951], [12.271, 7.878, 4.765], [3.03, 3.316, 1.782], [14.462, 11.912, 5.791], [13.069, 12.257, 12.284], [7.899, 11.158, 1.419], [9.069, 2.499, 3.727], [11.284, 13.672, 7.881], [14.462, 4.46, 8.969], [4.503, 2.193, 11.828], [11.302, 6.148, 10.425], [12.946, 3.438, 5.444], [2.313, 13.863, 13.898], [2.009, 11.263, 10.461], [14.171, 12.839, 1.804], [11.287, 3.632, 0.665], [6.767, 5.331, 14.555], [9.503, 9.014, 7.516], [4.881, 14.031, 1.544], [6.487, 11.947, 12.06], [3.955, 5.636, 9.081], [3.873, 6.707, 4.075], [10.983, 14.205, 0.62], [11.573, 1.988, 11.242]]}}, "structure_relaxed_by_dft": {"cubic_cell_side_angstrom": 14.617, "positions_angstrom": {"Ge": [[13.807, 2.368, 7.683], [5.141, 1.611, 7.389], [0.722, 7.158, 1.091], [1.374, 13.183, 3.803], [8.603, 11.568, 10.606], [12.975, 4.223, 11.177], [2.858, 2.312, 7.979], [6.753, 11.978, 6.234], [2.89, 2.395, 4.194], [2.617, 3.411, 10.286], [2.235, 4.907, 12.422], [11.661, 1.587, 8.628], [12.629, 13.582, 5.395], [3.141, 14.118, 11.341], [10.313, 11.853, 1.69], [1.747, 8.174, 4.667], [7.788, 10.901, 8.286], [14.49, 4.688, 13.121], [0.926, 9.128, 2.568], [7.252, 13.624, 2.199], [6.611, 1.184, 10.822], [13.708, 6.898, 13.908], [9.825, 6.138, 12.721], [7.576, 14.286, 12.559], [1.014, 0.848, 4.637], [11.445, 6.126, 14.562]], "Sb": [[7.805, 6.439, 4.485], [5.719, 5.55, 11.906], [1.056, 10.451, 13.019], [1.808, 7.132, 10.927], [7.988, 6.447, 7.353], [6.37, 3.965, 7.829], [5.743, 2.655, 1.183], [4.813, 8.251, 1.843], [10.343, 5.084, 4.13], [14.162, 12.653, 9.547], [3.148, 6.72, 0.024], [13.92, 8.448, 11.763], [13.274, 10.35, 3.231], [8.397, 0.695, 0.396], [10.568, 5.07, 7.027], [8.211, 3.198, 9.874], [8.384, 8.388, 13.036], [3.472, 8.764, 12.665], [6.456, 3.21, 3.92], [11.925, 9.951, 0.665], [5.076, 0.857, 4.832], [9.091, 9.022, 4.724], [8.115, 4.08, 12.927], [1.059, 0.463, 7.298], [14.503, 6.86, 6.182], [14.335, 0.102, 13.228], [6.673, 14.407, 8.556], [13.124, 1.189, 3.771], [4.56, 12.601, 7.686], [7.978, 14.0, 4.865], [2.972, 10.431, 1.471], [3.822, 12.101, 3.666], [5.35, 10.136, 9.122], [14.129, 3.12, 0.686], [6.305, 9.872, 4.692], [9.459, 2.423, 7.361]], "Te": [[2.716, 10.209, 6.045], [7.227, 7.624, 10.572], [12.62, 10.528, 8.373], [0.087, 5.141, 2.64], [10.383, 12.328, 4.404], [10.346, 9.897, 11.721], [10.227, 7.867, 1.545], [2.778, 4.201, 6.139], [0.87, 0.973, 10.799], [9.669, 13.9, 11.038], [0.058, 8.614, 8.424], [5.2, 8.356, 6.857], [12.339, 7.807, 4.72], [3.06, 3.43, 1.77], [0.291, 11.794, 5.789], [13.022, 12.385, 12.139], [7.817, 11.202, 1.414], [9.146, 2.456, 3.666], [11.407, 13.705, 7.868], [14.493, 4.521, 9.023], [4.563, 2.338, 11.97], [11.203, 6.049, 10.498], [13.132, 3.489, 5.442], [2.271, 13.781, 13.881], [2.005, 11.392, 10.507], [14.212, 12.924, 1.873], [11.358, 3.602, 0.685], [7.058, 5.243, 0.687], [9.544, 9.044, 7.575], [4.79, 14.021, 1.531], [6.447, 11.907, 12.084], [4.396, 5.472, 9.303], [3.839, 6.743, 4.021], [10.925, 14.121, 0.524], [11.758, 1.906, 11.251]]}}, "run_times": ["melt and quench on a learned NEP in LAMMPS, and an anneal on PET-MAD-S 1.6, 6 runs (97 to 103 atoms): 793 to 879 s each on 4 vCPUs (AMD EPYC).", "r²SCAN+rVV10 relaxation in VASP, 6 runs (97 to 103 atoms): 616 to 933 s each on 16 vCPUs (AMD EPYC, Intel Xeon).", "r²SCAN response to a field in VASP, with no result, 2 runs: 59 to 64 s each on 16 vCPUs (AMD EPYC).", "r²SCAN+rVV10 elastic constants in VASP, 6 runs (97 to 103 atoms): 690 to 1,100 s each on 16 vCPUs (AMD EPYC, Intel Xeon).", "HSE06 levels in VASP, 4 runs (97 to 103 atoms): 133 to 244 s each on 16 vCPUs (AMD EPYC, Intel Xeon).", "r²SCAN optical spectrum in VASP, 4 runs (97 to 103 atoms): 364 to 557 s each on 16 vCPUs (AMD EPYC).", "r²SCAN response to a field in VASP, 2 runs (97 to 103 atoms): 1,710 to 1,745 s each on 16 vCPUs (Intel Xeon).", "r²SCAN+rVV10 force constants in VASP, 2 runs (97 to 103 atoms): 494 to 683 s each on 16 vCPUs (AMD EPYC)."]}